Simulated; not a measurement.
{"formula": "Cs3MgH5", "space_group": "I4/mcm", "property": "band gap's change with temperature", "method": {"name": "the non-adiabatic theory of Allen, Heine and Cardona, with r²SCAN's electrons and harmonic phonons from displaced atoms in a supercell", "program": "VASP 6.6.1, with our DFT code for the Born charges and the electronic permittivity; UPET 0.3.1 for the learned potentials; phonopy 4.13.0 to test the phonons; and our own scripts for the force constants, the longest polar waves and Fröhlich's estimate", "known_error": "In our tests on tetrahedral group IV, III–V and II–VI semiconductors, 12 slopes near 300 K were typically 12% off measurement, mostly too gentle, and 15 zero-point shifts 40% off (most against the values in Miglio et al., arXiv:2011.12765), mostly too large in size, but other crystals may err far more: in LiH the method missed nearly all of the gap's measured fall from 0 to 300 K."}, "notes": ["Each shift, and each change of the cell, is from the static crystal, whose atoms are at rest. A band edge's shift is positive upward in energy. The edges' wave vectors are the ground state's, and a real or warm crystal may order its valleys otherwise. Excitons, spin–orbit coupling and the phonons' anharmonicity are left out.", "The phonons were calculated in one supercell, of 72 atoms and with one wave vector for its electrons, and interpolated to a mesh of 10×10×10, with a correction for longer polar waves.", "A broadening of the levels by 20 meV leaves the polar phonons' part of the slope unsure by about 20%, and usually too steep.", "Fröhlich's binding, αħω, is what the field of the polar phonons alone would give a carrier at its band edge, and is only for comparison. Its mass is the square of the mean of √m over directions and over the edge's bands, a polar phonon's energy from the edge.", "The remaining notes are on the crystal's structure and ground state.", "The gap in r²SCAN is typically 20 to 30% too narrow, by our tests."], "caution": "Some of these results are doubtful; see the notes after them.", "values": {"slope_at_300_K_meV_per_K": null, "zero_point_shift_meV": null, "shift_at_300_K_meV": null, "change_from_0_to_300_K_meV": null, "band_gap_at_300_K_in_r²SCAN_eV": null, "by_vibrations_at_a_fixed_lattice": {"slope_at_300_K_meV_per_K": -0.55, "zero_point_shift_meV": -437, "shift_at_300_K_meV": -535}, "valence_edge_at_a_fixed_lattice": {"at": "Γ", "slope_at_300_K_meV_per_K": 0.2, "zero_point_shift_meV": 220, "shift_at_300_K_meV": 247}, "conduction_edge_at_a_fixed_lattice": {"at": "Γ", "slope_at_300_K_meV_per_K": -0.36, "zero_point_shift_meV": -217, "shift_at_300_K_meV": -288}, "frohlich_coupling": {"hole": 3.4, "electron": 3.7}, "frohlich_binding_meV": {"hole": 217, "electron": 230}, "frohlich_mass_m_e": {"hole": 0.89, "electron": 1.0}, "mean_electronic_permittivity": 2.9, "mean_static_permittivity": 8.7, "mean_polar_phonon_meV": 63, "mean_phonon_meV": 52, "rms_displacement_along_one_axis_pm": {"H": {"0 K": 18.3, "300 K": 24.4}, "Mg": {"0 K": 7.1, "300 K": 15.3}, "Cs": {"0 K": 5.4, "300 K": 17.9}}}, "structure": {"cell": {"a": 8.327, "c": 12.77}, "sites": [["Cs", "4a", 0, 0, 0.25], ["Cs", "8h", 0.1792, 0.6792, 0], ["Mg", "4b", 0, 0.5, 0.25], ["H", "4c", 0, 0, 0], ["H", "16l", 0.1256, 0.6256, 0.3373]], "relaxed_in": "r²SCAN", "starting_structure": "a measured one, of the deuterated compound, from the Crystallography Open Database"}, "ground_state": {"method": "r²SCAN", "program": "our DFT code", "energy_above_hull_meV_per_atom": 0, "band_gap_eV": 2.97, "magnetic_order": "none"}, "notes_on_the_results": {"notes": ["The thermal expansion is left out, since in the learned potential PET-OMAD, which relaxes the structure in place of DFT, some modes change so steeply with strain that the approximation fails by 300 K, as it does near a soft mode or in a very anharmonic crystal.", "Taken at face value it gives a mean linear coefficient of 95.5 × 10⁻⁶/K.", "Without the expansion there are no totals, and the values at a fixed lattice aren't those of a real crystal.", "Halving that mesh moves the shifts at 0 and 300 K by 29 and 13 meV, and the slope by 0.04 meV/K.", "H moves so far that anharmonicity, which is left out, probably matters at 300 K.", "In VASP's runs for the vibrations, the gap between the wave vectors of the ground state's edges is 2.96 eV before any shift."]}, "run_times": {"this_property": ["Our DFT code, r²SCAN single point (18 atoms, 75 k-points): 14 s on 4 vCPUs (Intel Xeon).", "Our DFT code, r²SCAN DFPT permittivity and Born charges with their ground state (18 atoms, 75 k-points, further k-points of its own for the field's response): 14 s on 16 vCPUs (Intel Xeon).", "The learned potential PET-OMAD, relaxation, and quasi-harmonic phonons in supercells (18-atom unit cell): 1.9 min on 4 vCPUs (Intel Xeon)."]}}